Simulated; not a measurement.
{"material": "amorphous SiO₂/largely crystalline HfO₂ with an oxide layer of 75% Al and 25% Ge", "family": "dipole layers between amorphous silica and largely crystalline hafnia", "design": {"dopant": "Ge", "codopant": "Al", "share": 75}, "added_cations_1e14_per_cm2": {"Al": 5.44, "Ge": 1.81}, "method": "Learned potentials made this structure. NEP89 quenched the two films, and PET-MAD relaxed them, and then, with every mass set to 25 u, melted the middle of the stack at 5000 K, held it at 3200 K for 4.5 ps, cooled it to 1400 K in 9 ps and then to 100 K, and relaxed it. r²SCAN at 500 eV (PAW, Γ point, dipole correction) then relaxed it for up to 12 steps, towards 0.12 eV/Å. Atoms tagged 0 stayed where the potentials put them, and those tagged 2 moved as one body. The undoped stacks' and crystalline oxides' values were calculated beforehand in the DFT code, with the same PAW files. A threshold shift is the vacuum step of a blank, which is the same stack with a layer of HfO₂, less this stack's.", "check_against_measurements": "This method missed its check: for six elements, differences between mean shifts were 0.32 V off, where 0.25 was allowed and predicting no change gives 0.44. That supports a large change's direction, and not its size. The other quantities are unchecked. Measured with Al alone, in other stacks: +40 mV for each 10¹⁴/cm² (Suarez-Segovia et al., IEEE Electron Device Letters), and +0.12 V for 0.56 nm of its oxide (Zheng et al., IEEE Transactions on Electron Devices, 2022). No measured shift was compared for Ge.", "limits": "There is no silicon channel, gate metal or fixed charge, and the layer was put at the interface by hand. The potentials have no explicit long-range electrostatics. PET-MAD's energies favour large dipoles more than r²SCAN's do, so it probably exaggerates differences between layers. The slab's free faces can set its gap. The melt's height is fixed by an assumed volume for each oxide, which the added thickness mostly repeats.", "note": "This is one small glass. Its step scatters from glass to glass by 0.6 to 1.2 V, depending on the layer, so only the mean of many is a prediction. A state's shares are as the DFT code divides it among the atoms, and another division would give other shares.", "zero_of_the_shifts": "The blank only adds HfO₂ to HfO₂, which should shift nothing, yet its vacuum step lies 0.26 ± 0.05 V from that of the stack with no layer, for an unknown cause. So the zero of these shifts is unsure by about that much, and those from the blank were mostly more negative than the measured ones.", "threshold_shift_of_all_cells_V": {"mean": 0.224, "standard_error": 0.083, "cells": 125, "mean_from_the_stack_with_no_layer": 0.476}, "r2SCAN": {"vacuum_step_hafnia_less_silica_eV": -2.111, "slab_gap_eV": 3.996, "highest_filled_state_shares": {"Si": 0.04, "O": 0.96, "Hf": 0.0, "Ge": 0.0, "Al": 0.0}, "lowest_empty_state_shares": {"Si": 0.01, "O": 0.52, "Hf": 0.25, "Ge": 0.19, "Al": 0.04}, "threshold_shift_V": 0.632, "largest_force_left_eV_per_angstrom": 0.073, "dopants": {"Al": {"effective_coordination_number": 4.34, "oxygen_bond_angstrom": 1.813, "share_of_its_oxygens_on_Si": 0.22, "share_of_its_oxygens_on_Hf": 0.74}, "Ge": {"effective_coordination_number": 3.84, "oxygen_bond_angstrom": 1.772, "share_of_its_oxygens_on_Si": 0.14, "share_of_its_oxygens_on_Hf": 0.71}}, "Si_O_Si_bridges": 43, "oxygens_on_one_Si": 10, "O_O_bonds": 0}, "structure_from_the_learned_potentials": {"cell_angstrom": [10.5, 10.5, 29.0], "elements": "Si O Si O O O O O O Si O O Si O O O Si O O O Si O O O Si O O O O O Si O Si Si Si Si Si Si O O O O O Si Si O O O Si O O Si O Si Si O O Si O Si O O O O Si O O O O O Si O O Hf O O O O O O O O Hf Hf O Hf O O Hf O O O O O O O O O Hf Hf Hf Hf Hf Hf Hf O Hf O O O O O Hf Hf Hf Hf O O O Hf O O O Hf O O O Hf O O O O O Hf Hf O O O O Hf O Hf O O O Ge O O O O O Al Ge O O Al Al Al O O O O Al O Al", "tags": "001010011000010001111111000001010000111000110110110101100110010001101110211221221112112121212112221212111221111211212211222211222212122112121221111111111111111111111", "positions_angstrom": [[4.132, 8.754, 6.122], [2.688, 8.373, 5.421], [8.132, 0.207, 13.046], [7.721, 10.191, 6.484], [8.772, 9.605, 12.017], [3.812, 10.216, 6.73], [1.936, 1.716, 6.241], [3.797, 2.749, 10.432], [4.773, 8.446, 12.085], [5.612, 3.394, 6.834], [0.353, 2.418, 8.331], [10.269, 0.332, 6.837], [8.254, 7.881, 8.658], [9.541, 2.828, 10.502], [8.756, 3.938, 8.093], [3.432, 5.638, 8.541], [9.342, 2.672, 8.924], [4.071, 2.292, 15.417], [1.523, 6.126, 13.005], [5.48, 1.223, 9.782], [3.466, 8.829, 11.188], [6.133, 3.672, 11.136], [9.204, 4.259, 12.631], [1.465, 6.442, 10.304], [0.407, 1.832, 6.792], [3.043, 1.366, 8.51], [9.001, 9.326, 8.641], [4.945, 4.82, 6.411], [0.233, 7.231, 5.742], [2.059, 8.431, 11.917], [9.237, 6.753, 6.181], [3.555, 7.949, 9.836], [8.638, 3.799, 6.466], [2.546, 6.866, 9.166], [3.883, 5.871, 6.986], [1.753, 7.31, 6.268], [1.123, 7.088, 11.772], [5.616, 4.299, 12.575], [3.386, 10.414, 10.821], [9.83, 2.774, 5.965], [2.514, 5.866, 6.09], [5.71, 3.415, 8.439], [0.132, 2.124, 13.058], [0.401, 2.63, 14.59], [7.04, 8.724, 6.264], [4.731, 10.105, 15.664], [3.624, 1.298, 17.805], [8.46, 1.379, 8.446], [5.386, 2.882, 9.944], [8.197, 1.677, 12.372], [4.424, 7.41, 7.01], [8.579, 8.026, 11.677], [5.634, 8.903, 5.46], [5.742, 7.321, 12.748], [9.398, 2.755, 12.112], [9.16, 6.843, 7.804], [8.917, 5.226, 5.753], [3.823, 1.177, 9.922], [8.072, 7.55, 10.202], [3.354, 1.25, 6.942], [6.888, 8.104, 7.786], [10.037, 7.373, 11.915], [7.098, 3.296, 6.169], [4.581, 2.198, 6.43], [8.854, 0.055, 7.596], [9.386, 3.253, 15.097], [4.26, 3.543, 13.091], [1.863, 7.658, 7.888], [7.357, 7.453, 12.582], [5.547, 7.447, 14.374], [3.527, 3.473, 14.538], [8.114, 7.74, 5.518], [9.099, 1.601, 23.525], [8.657, 1.382, 16.246], [7.871, 2.671, 17.846], [6.29, 1.599, 23.575], [9.1, 5.104, 23.523], [0.829, 5.369, 16.162], [1.36, 3.35, 21.764], [3.855, 8.6, 23.526], [8.085, 8.737, 19.806], [0.007, 5.076, 19.721], [2.145, 6.086, 14.842], [10.394, 10.348, 23.152], [6.693, 1.157, 15.869], [3.902, 3.19, 19.351], [3.85, 1.606, 23.521], [5.164, 5.248, 19.082], [7.727, 1.601, 22.052], [5.202, 1.662, 20.016], [3.891, 6.849, 21.566], [5.176, 7.652, 17.037], [9.106, 8.602, 23.526], [2.782, 5.082, 19.909], [2.46, 6.977, 18.216], [3.847, 5.104, 23.527], [6.289, 5.099, 23.576], [3.885, 3.357, 21.566], [6.811, 4.697, 17.981], [5.144, 6.85, 23.152], [6.872, 8.845, 18.163], [2.479, 5.102, 22.05], [9.21, 3.403, 19.424], [9.177, 6.794, 19.386], [4.098, 6.894, 19.483], [6.61, 3.351, 21.763], [10.397, 6.85, 23.148], [1.836, 3.414, 14.464], [10.338, 6.978, 17.721], [8.008, 1.565, 19.98], [10.449, 1.89, 18.97], [9.136, 3.349, 21.569], [1.596, 1.522, 17.788], [1.383, 5.303, 18.313], [7.727, 5.101, 22.052], [4.121, 10.43, 19.435], [9.139, 10.349, 21.568], [1.04, 5.101, 23.573], [7.22, 8.678, 16.004], [9.645, 10.284, 19.454], [1.04, 1.6, 23.579], [6.296, 8.602, 23.578], [6.613, 10.35, 21.76], [5.139, 3.351, 23.15], [7.834, 4.98, 19.915], [5.309, 8.571, 19.495], [6.615, 6.852, 21.765], [5.147, 10.349, 23.15], [1.363, 10.351, 21.764], [3.89, 10.347, 21.569], [0.06, 8.416, 19.699], [9.14, 6.852, 21.566], [9.019, 4.742, 17.703], [2.482, 8.602, 22.052], [2.476, 1.601, 22.053], [2.595, 1.548, 19.912], [2.217, 3.5, 17.979], [1.366, 6.852, 21.758], [7.533, 6.891, 18.057], [10.39, 3.349, 23.152], [0.521, 1.647, 15.961], [7.732, 8.601, 22.053], [1.046, 8.599, 23.575], [2.773, 8.723, 20.015], [5.882, 0.2, 18.123], [3.898, 8.697, 16.326], [0.844, 10.191, 18.245], [3.113, 9.359, 17.721], [6.734, 4.243, 13.716], [5.242, 5.867, 12.256], [8.554, 6.06, 15.132], [6.591, 1.715, 18.862], [6.545, 6.992, 15.758], [6.31, 5.344, 16.228], [2.734, 7.892, 15.344], [9.64, 5.873, 16.502], [4.973, 1.382, 16.584], [6.414, 10.039, 15.056], [5.498, 2.978, 17.92], [8.827, 0.328, 14.561], [8.566, 10.39, 17.721], [6.64, 10.202, 13.377], [1.59, 8.59, 18.654], [3.678, 4.975, 15.172], [8.379, 4.557, 14.124]]}, "structure_after_r2SCAN": {"cell_angstrom": [10.5, 10.5, 29.0], "elements": "Si O Si O O O O O O Si O O Si O O O Si O O O Si O O O Si O O O O O Si O Si Si Si Si Si Si O O O O O Si Si O O O Si O O Si O Si Si O O Si O Si O O O O Si O O O O O Si O O Hf O O O O O O O O Hf Hf O Hf O O Hf O O O O O O O O O Hf Hf Hf Hf Hf Hf Hf O Hf O O O O O Hf Hf Hf Hf O O O Hf O O O Hf O O O Hf O O O O O Hf Hf O O O O Hf O Hf O O O Ge O O O O O Al Ge O O Al Al Al O O O O Al O Al", "tags": "001010011000010001111111000001010000111000110110110101100110010001101110211221221112112121212112221212111221111211212211222211222212122112121221111111111111111111111", "positions_angstrom": [[4.132, 8.754, 6.122], [2.688, 8.373, 5.421], [7.967, 0.281, 12.975], [7.721, 10.191, 6.484], [8.647, 9.66, 12.001], [3.812, 10.216, 6.73], [1.936, 1.716, 6.241], [3.746, 2.79, 10.404], [4.719, 8.531, 12.022], [5.612, 3.394, 6.834], [0.353, 2.418, 8.331], [10.269, 0.332, 6.837], [8.254, 7.881, 8.658], [9.516, 2.853, 10.493], [8.756, 3.938, 8.093], [3.432, 5.638, 8.541], [9.342, 2.672, 8.924], [3.858, 2.377, 15.301], [1.398, 6.155, 12.955], [5.444, 1.249, 9.828], [3.396, 8.878, 11.151], [6.055, 3.724, 11.125], [9.022, 4.327, 12.569], [1.436, 6.456, 10.283], [0.407, 1.832, 6.792], [3.043, 1.366, 8.51], [9.001, 9.326, 8.641], [4.945, 4.82, 6.411], [0.233, 7.231, 5.742], [1.998, 8.46, 11.88], [9.237, 6.753, 6.181], [3.526, 7.977, 9.822], [8.638, 3.799, 6.466], [2.546, 6.866, 9.166], [3.883, 5.871, 6.986], [1.753, 7.31, 6.268], [1.049, 7.132, 11.72], [5.473, 4.373, 12.519], [3.294, 10.464, 10.818], [9.83, 2.774, 5.965], [2.514, 5.866, 6.09], [5.71, 3.415, 8.439], [-0.04, 2.199, 13.04], [0.213, 2.742, 14.549], [7.04, 8.724, 6.264], [4.501, 10.217, 15.552], [3.389, 1.432, 17.707], [8.46, 1.379, 8.446], [5.338, 2.91, 9.935], [8.045, 1.744, 12.293], [4.424, 7.41, 7.01], [8.495, 8.076, 11.66], [5.634, 8.903, 5.46], [5.647, 7.384, 12.678], [9.252, 2.82, 12.076], [9.16, 6.843, 7.804], [8.917, 5.226, 5.753], [3.786, 1.211, 9.931], [8.01, 7.567, 10.197], [3.354, 1.25, 6.942], [6.888, 8.104, 7.786], [9.975, 7.466, 11.873], [7.098, 3.296, 6.169], [4.581, 2.198, 6.43], [8.854, 0.055, 7.596], [9.197, 3.374, 15.039], [4.077, 3.672, 13.007], [1.863, 7.658, 7.888], [7.27, 7.504, 12.572], [5.364, 7.521, 14.285], [3.335, 3.58, 14.444], [8.114, 7.74, 5.518], [8.834, 1.729, 23.412], [8.423, 1.492, 16.161], [7.619, 2.798, 17.742], [6.025, 1.727, 23.462], [8.835, 5.231, 23.409], [0.611, 5.461, 16.091], [1.095, 3.478, 21.65], [3.59, 8.728, 23.413], [7.828, 8.871, 19.707], [-0.252, 5.199, 19.629], [1.955, 6.164, 14.795], [10.129, 10.476, 23.038], [6.466, 1.268, 15.774], [3.654, 3.316, 19.236], [3.585, 1.734, 23.408], [4.904, 5.374, 18.972], [7.462, 1.728, 21.939], [4.946, 1.786, 19.914], [3.626, 6.977, 21.453], [4.929, 7.778, 16.944], [8.841, 8.73, 23.412], [2.527, 5.21, 19.804], [2.212, 7.098, 18.106], [3.582, 5.231, 23.413], [6.024, 5.227, 23.463], [3.62, 3.485, 21.453], [6.555, 4.806, 17.88], [4.879, 6.978, 23.039], [6.625, 8.98, 18.068], [2.214, 5.229, 21.937], [8.958, 3.528, 19.32], [8.923, 6.914, 19.272], [3.849, 7.027, 19.369], [6.345, 3.478, 21.649], [10.132, 6.978, 23.034], [1.642, 3.533, 14.403], [10.095, 7.088, 17.624], [7.742, 1.692, 19.869], [10.192, 2.014, 18.871], [8.871, 3.477, 21.455], [1.362, 1.635, 17.716], [1.136, 5.424, 18.233], [7.462, 5.228, 21.938], [3.871, 10.548, 19.327], [8.874, 10.477, 21.455], [0.775, 5.229, 23.46], [6.986, 8.812, 15.916], [9.393, 10.405, 19.354], [0.775, 1.727, 23.466], [6.031, 8.73, 23.464], [6.348, 10.477, 21.647], [4.874, 3.478, 23.036], [7.569, 5.1, 19.803], [5.056, 8.703, 19.395], [6.35, 6.98, 21.652], [4.882, 10.476, 23.037], [1.098, 10.479, 21.65], [3.625, 10.475, 21.456], [-0.195, 8.535, 19.592], [8.875, 6.98, 21.452], [8.772, 4.876, 17.61], [2.217, 8.729, 21.939], [2.211, 1.729, 21.939], [2.336, 1.667, 19.8], [1.96, 3.618, 17.889], [1.101, 6.98, 21.645], [7.278, 7.026, 17.957], [10.125, 3.477, 23.039], [0.313, 1.754, 15.898], [7.467, 8.728, 21.94], [0.782, 8.727, 23.462], [2.513, 8.85, 19.899], [5.625, 0.326, 18.011], [3.654, 8.822, 16.218], [0.59, 10.311, 18.156], [2.85, 9.494, 17.6], [6.551, 4.295, 13.698], [5.147, 5.941, 12.162], [8.358, 6.17, 15.037], [6.331, 1.839, 18.757], [6.316, 7.124, 15.701], [6.09, 5.469, 16.137], [2.516, 7.991, 15.233], [9.423, 5.975, 16.4], [4.74, 1.485, 16.482], [6.183, 10.16, 14.952], [5.246, 3.099, 17.816], [8.628, 0.429, 14.503], [8.314, 10.508, 17.632], [6.462, 10.312, 13.285], [1.336, 8.713, 18.538], [3.492, 5.065, 15.123], [8.193, 4.664, 14.048]]}, "run_times": ["melt and quench of 2 cells with the learned potential PET-MAD, 64 runs (165 atoms): 2,256 to 6,742 s each on 4 vCPUs (AMD EPYC, Intel Xeon).", "r²SCAN relaxation, 128 runs (165 atoms): 96 to 715 s each on 16 vCPUs (AMD EPYC, Intel Xeon).", "HSE06 single point, 4 runs (165 atoms): 383 to 537 s each on 16 vCPUs (AMD EPYC)."]}